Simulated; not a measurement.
{"formula": "La6CoPtIn2", "space_group": "P-1", "property": "relaxed structure and formation energy", "method": {"name": "r²SCAN", "program": "dft", "known_error": "On alloys and other crystals with few anions or none in our tests, it missed measured formation enthalpies by 0.05 eV per atom and volumes by 1.5% on average. Its competing phases and elements may have used any of our builds. Put on one zero, their energies agreed within 0.13 meV per atom in nine of ten, but about one magnetic run in fifty ended in another state."}, "notes": ["DFT took every step of the relaxation. No distortion of lower symmetry was looked for, except any that an order of spins or orbitals brings, so the crystal may be unstable against one.", "The values with spin–orbit coupling rest on a further run, with no atom moved. All the others leave it out.", "The hull is built from a list of measured and predicted phases of these elements, in the same method. Most of those were relaxed by a learned potential and then loosely by DFT, which in a few left the potential's cell as it was.", "In our tests the cohesive energies of 22 transition metals missed by 0.4 eV per atom on average, and a compound carries its elements' errors in proportion.", "The states at the Fermi level are averaged over about 0.1 eV.", "A label such as La1 counts that element's sites, in the structure's order.", "Our list of phases has no other structure of this formula, so none was compared.", "r²SCAN puts the magnetic metals Cr, Fe and Co too low in energy beside many of their compounds, so one that has been made can seem unstable, most of all where that element is among its competing phases. In our tests, the formation energies of CoSb, Co₂P, Zr₂Co, HfCo₂, FeGe, FeSi and Cr₃Si lay about 0.1 to 0.2 eV per atom above measured ones, but those of Pt's alloys with Cr or Fe (CrPt₃, FePt, FePt₃ and Fe₃Pt) lay about as far below."], "caution": "Some of these results are doubtful; see the notes after them.", "structure": {"cell": {"a": 7.531, "b": 7.665, "c": 7.847, "alpha": 121.5, "beta": 116.82, "gamma": 90.16}, "sites": [["La", "2i", 0.1696, 0.6932, 0.9052], ["La", "2i", 0.2543, 0.1702, 0.5012], ["La", "2i", 0.297, 0.2495, 0.078], ["Co", "1a", 0, 0, 0], ["Pt", "1e", 0.5, 0.5, 0], ["In", "2i", 0.2602, 0.745, 0.5177]], "relaxed_in": "r²SCAN", "before_relaxation": {"source": "a calculated one from the Alexandria database", "space_group": "P-1", "cell": {"a": 7.537, "b": 7.583, "c": 7.766, "alpha": 118.61, "beta": 118.04, "gamma": 90.22}, "sites": [["La", "2i", 0.1611, 0.6844, 0.9712], ["La", "2i", 0.2512, 0.2252, 0.4976], ["La", "2i", 0.3088, 0.1804, 0.0142], ["Co", "1a", 0, 0, 0], ["Pt", "1e", 0.5, 0.5, 0], ["In", "2i", 0.2478, 0.7504, 0.5019]]}}, "values": {"formation_energy_eV_per_atom": -0.486, "energy_above_hull_meV_per_atom": 98, "cohesive_energy_eV_per_atom": 4.37, "band_gap_eV": 0.0, "states_at_fermi_level_per_eV_per_atom": 0.74, "unenhanced_sommerfeld_coefficient_mJ_per_K2_per_mol_of_atoms": 1.74, "density_g_per_cm3": 6.68, "volume_Å3_per_atom": 32.73, "magnetic_order": "none", "formation_energy_with_spin_orbit_eV_per_atom": -0.481, "band_gap_with_spin_orbit_eV": 0.0, "states_at_fermi_level_with_spin_orbit_per_eV_per_atom": 0.77, "dimensions_of_bonding": 3, "is_polar": false, "nearest_neighbours_Å": {"La–Co": 2.56, "La–Pt": 2.87, "La–In": 3.33}, "neighbours": {"La1": "1 Co at 2.60 Å, 1 Pt at 2.90 Å (Co–La–Pt 156°), 2 In at 3.37 and 3.61 Å and 6 La at 3.59 to 3.98 Å", "La2": "1 Pt at 2.87 Å, 1 Co at 2.94 Å (Pt–La–Co 156°), 3 In (1 at 3.33, 1 at 3.79 and 1 at 3.88 Å) and 7 La at 3.82 to 4.09 Å", "La3": "1 Co at 2.56 Å, 1 Pt at 2.91 Å (Co–La–Pt 158°), 3 In (1 at 3.39, 1 at 3.68 and 1 at 3.94 Å) and 7 La at 3.59 to 4.09 Å", "Co": "6 La (2 at 2.56, 2 at 2.60 and 2 at 2.94 Å) [octahedron, uneven bonds]", "Pt": "6 La (2 at 2.87, 2 at 2.90 and 2 at 2.91 Å) [octahedron, angles 85 to 95°]", "In": "8 La at 3.33 to 3.94 Å"}, "lowest_mixture_of_other_formulas": [{"formula": "La8CoIn3", "space_group": "P6_3mc", "share_of_atoms": 0.476, "formation_energy_eV_per_atom": -0.41, "structure_is_by_analogy": true}, {"formula": "La12Pt7In", "space_group": "I4/mcm", "share_of_atoms": 0.286, "formation_energy_eV_per_atom": -1.021, "structure_is_by_analogy": true}, {"formula": "La5In3", "space_group": "I4/mcm", "share_of_atoms": 0.178, "formation_energy_eV_per_atom": -0.547, "structure_is_by_analogy": true}, {"formula": "Co", "share_of_atoms": 0.06}], "energy_above_that_mixture_meV_per_atom": 98}, "notes_on_the_results": {"notes": ["The crystal's relaxation moved far from the starting structure.", "The formation energy is relative to double hcp La, ferromagnetic fcc Co (lower in r²SCAN than its usual form), fcc Pt and tetragonal In.", "No lower state came from starting with parallel or opposed spins."]}, "run_times": {"relaxation_and_ground_state": ["The learned potential PET-OMat, first guess at the structure, which DFT may not use (10 atoms): 12 s on 4 vCPUs (AMD EPYC).", "r²SCAN single point, 2 runs (10 atoms, 3×3×3 k-mesh, spin-polarised): 40 s each on 4 vCPUs (Intel Xeon).", "r²SCAN single point, 20 runs (10 atoms): from 9 s (150 k-points, light settings) to 58 s (150 k-points, spin-polarised, light settings) on 16 vCPUs, summing to 8.9 min.", "r²SCAN relaxation, 3 runs (10 atoms): from 21 s (48 k-points, 12 steps) to 62 s (5×5×5 k-mesh, 10 steps) on 16 vCPUs, summing to 2.2 min.", "r²SCAN single point with band energies (10 atoms, 150 k-points, bands at 373 k-points): 38 s on 16 vCPUs (Intel Xeon).", "r²SCAN single point with density of states (10 atoms, 4×4×4 k-mesh, 8×8×8 k-mesh for the density of states): 14 s on 16 vCPUs (AMD EPYC).", "r²SCAN+SOC single point with density of states (10 atoms, 4×4×4 k-mesh, 8×8×8 k-mesh for the density of states): 48 s on 16 vCPUs (AMD EPYC).", "Together these used 3.5 vCPU-hours."]}}